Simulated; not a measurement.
{"step": "SiClN(C(CH3)(NCH(CH3)2))(CH(CH3)2)* → SiN(C(CH3)(NCH(CH3)2))(CH(CH3)2)* + Cl*", "face": "δ-Ni₂Si(100)", "about": "Part of a network of reactions for the thermal atomic layer deposition of Ni2Si on itself. The slab was cut from the crystal at rev-vdW-DF2's lattice (a = 5.016, b = 3.715, c = 7.040 Å), and is 6.9 Å thick, with its lowest 44% of atoms held and Ni outermost. In rev-vdW-DF2 it had the lowest surface energy, by only 1 to 3%, of 57 endings of 9 low-index faces that aren't polar, each in its smallest cell, at chemical potentials midway between those of the film's equilibria with its two neighbouring solids. In rev-vdW-DF2's tests of this slab with Cl, CO and an adatom, a finer k-mesh than the energies' moved an energy of adsorption by up to 0.007 eV (0.5%), a wider cell (where the site was the same) by 0.009 eV (0.7%), and more held layers by 0.07 eV (5.0%), where the percentages are of those energies' mean size. The film is taken to be this form of the crystal, though it may grow in another, or be amorphous.", "method": "Plane-wave PAW DFT in our DFT code. rev-vdW-DF2 made the structures and vibrations, from starts that learned potentials proposed, and r²SCAN+rVV10, optB88-vdW and RPBE are single points on those structures. optB88-vdW is close kin to rev-vdW-DF2, so their agreement shows little, and RPBE has no dispersion, so it binds large fragments too weakly. A star marks what is adsorbed. Each fragment is alone in its cell on a clean face, where a film that grows is crowded and rough. Energies are electronic, with no zero-point energy unless they say so. The slab is Ni72Si36, with its lowest 48 atoms held, in a cell of 1.57 nm² by 25 Å, with a dipole correction. Its k-mesh is 2×2 shifted for structures and 2×2 shifted for energies, which are extrapolated from a Gaussian smearing of 0.2 eV. Each energy had a search for lower electronic states. rev-vdW-DF2's also tested for a magnet, and the other methods have spin only where it found one. Wavenumbers are with the slab held still, so by the reduced mass the stretch of a bond to one of its atoms is too low, by up to about half where that atom is much the lighter. Reactants and products are each at their lowest found, and apart, from runs that aren't among those timed here. Atoms count as bonded within 1.22 times the sum of their covalent radii plus 0.1 Å, and hollows of different stacking aren't told apart.", "search": "The learned potential PET-MAD began 18 scans and 40 guesses with the bonds half made, and refined the lowest, which it also tried at 24 other places. Another learned potential climbed from 32 copies of the lowest tops. DFT tried 2 of the lowest paths, and a lower one may exist. Moves between sites and conformers are taken to be faster than the step. One calculator jumped between all these structures, which is the likely cause of any warning on its trajectory's energy.", "known_errors": ["Against 15 barriers of small molecules on Ru, Rh, Ir and NiAl, derived from measurements (three are those of functionals that match molecular beams, one of them RPBE), the mean absolute error was 0.41 eV (46% of the mean size) in rev-vdW-DF2, 0.50 (55%) in r²SCAN+rVV10, 0.35 (39%) in optB88-vdW and 0.16 (18%) in RPBE. On average rev-vdW-DF2 put the 7 from the gas 0.56 eV (77%) too low, the 5 splittings on the surface 0.29 eV (31%) too low and the 3 recombinations 0.28 eV (22%) too high. In rev-vdW-DF2, 29 differences between them of over 0.2 eV (0.87 on average) were 58% off, and 86% had the right sign. So rev-vdW-DF2 missed our pass mark (0.2 eV and 25%, with differences under 50% off and 85% right in sign). RPBE met it. Trends between faces are barely tested. No measured case had a halogen, a precursor or a large ligand, or was on Mo or a silicide.", "A random 162 steps were searched again on PET-MAD alone, about three times as hard and from another seed. In rev-vdW-DF2 its top was over 0.1 eV lower (about 14% of a typical barrier) in 24, and that much higher in 11. Only 10 of the lower ones were converged saddles that lead to the products, and those were at most 0.5 eV lower.", "As a test of the program alone, VASP made r²SCAN+rVV10 single points on the same structures for 1099 steps of smaller fragments without spin. Its barriers differed from our DFT code's by a mean 0.004 eV (0.6% of their mean size), and by at most 0.03."], "outcome": "The top is a saddle that was converged on DFT's forces, with a negative curvature along its mode. DFT relaxations from its two sides gave the structures before and after it. Those could stop at 0.05 eV/Å, so either may be a shelf and no true minimum.", "top_above_the_reactants_eV": {"rev-vdW-DF2": 0.27, "r²SCAN+rVV10": 0.21, "optB88-vdW": 0.37, "RPBE": 0.28, "range": "0.16 eV, 57% of their mean size (0.16 eV without RPBE)"}, "reaction_energy_eV": {"rev-vdW-DF2": -0.23, "r²SCAN+rVV10": -0.13, "optB88-vdW": -0.22, "RPBE": -0.54, "range": "0.41 eV, 146% of their mean size (0.10 eV without RPBE)", "signs": "agree"}, "rates": {"about": "By transition-state theory, at kT/h over the highest in free energy of the top and the two sides, with no tunnelling, diffusion or count of equivalent paths. Where two fragments meet, a constant is per site, and is to be multiplied by both coverages. The adsorbate's atoms vibrate harmonically on a rigid slab, with imaginary modes and those under 50 cm⁻¹ raised to that, which understates the entropy of what is loosely bound.", "°C": [200, 300, 400], "forward": {"rev-vdW-DF2_zero_point_change_to_the_top_eV": -0.01, "rev-vdW-DF2_prefactor_over_the_top_at_300_°C_per_s": "3.1e+12", "log10_rate_constant_per_s": {"rev-vdW-DF2": [9.6, 10.1, 10.5], "r²SCAN+rVV10": [10.3, 10.7, 11.0], "optB88-vdW": [8.6, 9.3, 9.8], "RPBE": [9.6, 10.1, 10.5], "range": [1.7, 1.4, 1.2], "range_without_RPBE": [1.7, 1.4, 1.2]}}, "backward": {"rev-vdW-DF2_zero_point_change_to_the_top_eV": -0.01, "rev-vdW-DF2_prefactor_over_the_top_at_300_°C_per_s": "1.6e+12", "log10_rate_constant_per_s": {"rev-vdW-DF2": [6.9, 7.9, 8.5], "r²SCAN+rVV10": [8.7, 9.3, 9.7], "optB88-vdW": [6.0, 7.1, 7.8], "RPBE": [3.5, 5.0, 6.1], "range": [5.2, 4.3, 3.6], "range_without_RPBE": [2.7, 2.2, 1.9]}}}, "in_rev-vdW-DF2": {"apart": {"SiClN(C(CH3)(NCH(CH3)2))(CH(CH3)2)*": "N to 1 Ni; H to 1 Ni; Si to 3 Ni and 1 Si", "SiN(C(CH3)(NCH(CH3)2))(CH(CH3)2)*": "N to 1 Ni; Si to 4 Ni and 1 Si", "Cl*": "Cl to 2 Ni"}, "along_the_path": {"before": {"eV_against_the_top_on_the_structures_mesh": -0.05, "parting_Si18–Cl19_Å": 2.29, "bonded": "N to 1 Ni; Si to 3 Ni and 1 Si; Cl to 1 Ni"}, "top": {"eV_against_the_top_on_the_structures_mesh": 0.0, "parting_Si18–Cl19_Å": 2.46, "bonded": "N to 1 Ni; Si to 3 Ni and 1 Si; Cl to 1 Ni"}, "after": {"eV_against_the_top_on_the_structures_mesh": -0.15, "parting_Si18–Cl19_Å": 3.28, "bonded": "N to 1 Ni; Si to 3 Ni and 3 Si; Cl to 2 Ni"}}, "at_the_top": {"bonds_to_the_slab_Å": {"N6–Ni(s)": [1.97], "Si18–Ni(s)": [2.17, 2.18, 2.33], "Si18–Si(s)": [2.85], "Cl19–Ni(s)": [2.32]}, "own_bonds_Å": {"C1–C5": 1.5, "C5–N6": 1.32, "N6–C7": 1.49, "C7–C9": 1.53, "C7–C13": 1.53, "C5–N17": 1.37, "N17–Si18": 1.78, "Si18–Cl19": 2.46, "N17–C20": 1.49, "C20–C22": 1.53, "C20–C26": 1.53}, "bader_charge_e": 0.23, "bader_charges_e": {"C1": 0.02, "C5": 1.0, "N6": -1.09, "C7": 0.33, "C9": 0.02, "C13": -0.01, "N17": -1.43, "Si18": 1.42, "Cl19": -0.56, "C20": 0.34, "C22": 0.01, "C26": 0.01}, "work_function_eV": {"clean": 4.96, "with_it": 3.78}, "d_band_centre_of_the_bonded_atoms_when_clean_eV": -1.53, "largest_move_of_a_slab_atom_Å": 0.51, "wavenumbers_cm-1": "32i 45 56 68 81 85 95 107 120 139 162 173 194 222 228 231 236 245 277 279 314 331 355 385 407 421 451 483 492 568 574 692 781 846 862 881 903 916 930 932 991 1009 1045 1106 1115 1120 1130 1160 1165 1298 1299 1308 1327 1340 1345 1354 1361 1364 1374 1406 1422 1428 1431 1434 1441 1442 1448 1453 1461 1528 2665 2923 2924 2940 2946 2954 2960 2971 2991 3004 3005 3008 3011 3011 3027 3027 3114", "structure_Å": "C1 0.00 0.00 4.25; H2 0.72 -0.02 5.08; H3 -0.60 -0.92 4.30; H4 -0.67 0.85 4.38; C5 0.70 0.06 2.92; N6 0.58 1.07 2.07; C7 0.14 2.42 2.50; H8 0.47 3.06 1.67; C9 0.88 2.97 3.73; H10 1.96 2.80 3.61; H11 0.56 2.52 4.68; H12 0.71 4.05 3.79; C13 -1.38 2.58 2.57; H14 -1.86 2.02 1.71; H15 -1.85 2.16 3.47; H16 -1.65 3.65 2.52; N17 1.47 -1.01 2.54; Si18 2.31 -0.67 1.00; Cl19 4.42 0.18 1.92; C20 1.55 -2.26 3.33; H21 1.25 -2.01 4.36; C22 0.57 -3.30 2.77; H23 0.88 -3.61 1.76; H24 0.54 -4.19 3.41; H25 -0.45 -2.89 2.69; C26 2.97 -2.80 3.39; H27 3.67 -2.06 3.81; H28 2.99 -3.70 4.03; H29 3.34 -3.10 2.40; Ni(s) 1.00 0.86 0.16; Ni(s) 2.05 -0.98 -1.30; Si(s) 3.24 1.02 -1.10; Ni(s) 4.20 -1.27 0.12"}}, "notes": ["Whatever has over nine atoms other than H is in a wider cell than the rest. Each energy is taken against its own cell's clean slab."], "doubts": ["Some of these results are doubtful; see the notes after them."], "notes_on_the_results": {"doubts": ["SiN(C(CH3)(NCH(CH3)2))(CH(CH3)2)* moves an atom of the slab by 0.82 Å, so it doesn't simply lie on the face as that was cut."]}, "run_times": ["a search for a fragment's poses with the learned potential PET-MAD (137 atoms): 1,331 s on 16 vCPUs (AMD EPYC).", "a search for a step's saddles with the learned potential PET-MAD (137 atoms): 2,245 s on 16 vCPUs (Intel Xeon).", "rev-vdW-DF2 search for a saddle and its ends in our DFT code, with the learned potential PET-MAD choosing the steps (137 atoms): 879 s on 16 vCPUs (AMD EPYC).", "rev-vdW-DF2 relaxation of a slab in our DFT code (108 atoms): 70 s on 16 vCPUs (AMD EPYC).", "rev-vdW-DF2 single point on a slab in our DFT code, with a search for lower electronic states, 3 runs (108 to 137 atoms): 65 to 1,299 s each on 16 vCPUs (AMD EPYC, Intel Xeon).", "r²SCAN+rVV10 single point on a slab in our DFT code, with a search for lower electronic states, 2 runs (108 to 137 atoms): 266 to 272 s each on 16 vCPUs (AMD EPYC).", "optB88-vdW single point on a slab in our DFT code, with a search for lower electronic states, 2 runs (108 to 137 atoms): 76 to 219 s each on 16 vCPUs (AMD EPYC, Intel Xeon).", "RPBE single point on a slab in our DFT code, with a search for lower electronic states, 2 runs (108 to 137 atoms): 70 to 84 s each on 16 vCPUs (AMD EPYC, Intel Xeon).", "searches for saddles and their ends with a learned potential, and not DFT (137 atoms): 26 s on one shared H100.", "rev-vdW-DF2 force constants of an adsorbate by finite differences in our DFT code, 5 runs (137 atoms): 989 to 2,994 s each on 16 vCPUs (AMD EPYC, Intel Xeon)."]}